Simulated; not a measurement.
{"formula": "MnNbO4", "space_group": "Pm", "property": "magnetic ground state among collinear orders", "method": {"name": "r²SCAN+U (U = 1.7 eV on Mn)", "program": "dft", "known_error": "On oxides and halides with a U in our tests, it told rightly whether a magnet has a net moment or is an antiferromagnet in 158 of 184, missed measured ordered moments by 0.3 μB on average, and gave an order to 10 of 11 that really have none. Its competing phases and elements may have used any of our builds. Put on one zero, their energies agreed within 0.13 meV per atom in nine of ten, but about one magnetic run in fifty ended in another state."}, "notes": ["The moments are spins alone, and a site's is that within a sphere whose radius is about 0.4 of its atom's shortest bond.", "A label such as O5 counts that element's sites, in the structure's order.", "In our tests on oxides, the gap in r²SCAN with a U missed measured ones by 0.5 eV on average, and was about as often too wide as too narrow."], "caution": "Some of these results are doubtful; see the notes after them.", "structure": {"cell": {"a": 4.607, "b": 5.727, "c": 5.388, "beta": 96.54}, "sites": [["Mn", "2c", 0, 0.2426, 0], ["Nb", "1a", 0.4553, 0, 0.5294], ["Nb", "1b", 0.9366, 0.5, 0.4847], ["O", "1a", 0.2106, 0, 0.1843], ["O", "1a", 0.7684, 0, 0.8295], ["O", "1b", 0.1718, 0.5, 0.1928], ["O", "1b", 0.8071, 0.5, 0.8226], ["O", "2c", 0.2468, 0.246, 0.6523], ["O", "2c", 0.7154, 0.2468, 0.3615]], "relaxed_in": "r²SCAN+U (U = 1.7 eV on Mn)", "starting_structure": "a calculated one from the Alexandria database"}, "values": {"magnetic_order": "antiferromagnetic", "kind_of_order_is_decided_in_this_method": true, "net_moment_μB_per_formula_unit": 0.0, "site_moments_μB": {"Mn": [3.3, -3.3], "O5": [0.03, -0.03], "O6": [0.04, -0.04]}, "list_of_orders": [{"order": "spins opposed in all of the Mn–Mn pairs at 2.80 Å, all at 2.94 Å, all at 4.60 Å and none at 5.39 Å", "energy_meV_per_magnetic_atom": -40}, {"order": "spins opposed in all of the Mn–Mn pairs at 2.80 Å, all at 2.94 Å, all at 4.60 Å and half at 5.39 Å", "energy_meV_per_magnetic_atom": -40}, {"order": "the ground state's order (spins opposed in all of the Mn–Mn pairs at 2.80 Å, all at 2.94 Å, none at 4.60 Å and half at 5.39 Å)", "energy_meV_per_magnetic_atom": -40}, {"order": "spins opposed in all of the Mn–Mn pairs at 2.80 Å, all at 2.94 Å, none at 4.60 Å and all at 5.39 Å", "energy_meV_per_magnetic_atom": -40}, {"order": "parallel spins", "energy_meV_per_magnetic_atom": 0}]}, "ground_state": {"method": "r²SCAN+U", "program": "dft", "energy_above_hull_meV_per_atom": 70}, "notes_on_the_results": {"notes": ["By their coarse meshes of k-points, the list's energies can be several meV off.", "Another structure of this formula, one built by analogy in space group Cmmm, lies 50 meV per atom below the crystal.", "Spins are opposed in all of the Mn–Mn pairs at 2.78 Å and in all at 2.95 Å. The spins form alternating (010) layers, 2.8 to 2.9 Å apart.", "This is the lowest state found from 16 collinear starts. The list's distances and energies, per Mn, are from rougher runs with fewer k-points, on the structure relaxed from parallel spins. With the two compared states relaxed and with the full k-points, this state lies 41 meV per Mn below parallel spins. The order that is lowest in the list has no final run to set against this one, so the pattern of the opposed spins is in doubt. The list leaves out further states, from −25 up.", "The electrons with a U may settle in several states, and this is the lowest that a search found in this cell."]}}